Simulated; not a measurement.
{"property": "XPS core-level shifts at a defect", "host": "β-Si₃N₄", "formula": "Si3N4", "space_group": "P6_3/m", "defect": "Au on a site of Si", "symbol": "Au_Si(-3)", "charge": -3, "series": ["Core-level shifts of the host's atoms around a guest on a site of Si in β-Si₃N₄"], "method": "Every value is calculated by DFT, and not measured, in the plane-wave PAW program VASP 6.6.1. The cell has 168 sites, on a lattice from r²SCAN in our DFT code, with one mean-value k-point, a cutoff of 410 eV and the PAW files Au, N and Si_GW. The start is the lowest state of this charge in an earlier search of many sites, shapes and spins, in r²SCAN and HSE06. Its relaxation is in the meta-GGA r²SCAN, as a closed shell. That state's bonds, charges and core levels are used to choose at most three atoms, within 5.5 Å of the defect. On that structure, r²SCAN, the screened hybrid HSE06 and the GGA PBEsol give each one's binding energy as the difference of two total energies (ΔSCF), without and with a whole core hole. Its electron leaves the cell, the valence electrons relax, and the atoms and the other core electrons are held. The hole has no spin, and there is no spin–orbit coupling. Such an energy holds a constant of the PAW file, so only its shift is given, from a reference in the same supercell. Our own code aligns each cell with the perfect one by its far atoms' core levels, and takes out the potential of a charged defect's images, as Kumagai and Oba's point charges (Phys. Rev. B 89, 195205) in the crystal's calculated static permittivity. Bader charges are from critic2, with the smooth valence density summed in the whole density's basins, so they can differ from all-electron ones. The warm-ups start from neutral atoms' density, which in a charged cell draws a harmless warning from VASP's mixer (BRMIX).", "definitions": "A positive shift is to a higher binding energy. It's that between two peaks of one sample, with one Fermi level, in the limit of few defects. A defect that moves the Fermi level also moves all the peaks together, which isn't counted. A charged defect's own potential is counted, with no screening by free carriers or by a nearby defect of the other sign. The initial-state part is from the Kohn–Sham core level in the ground state, and the screening part is the rest, which is negative where the electrons screen the hole better than at the reference. The final state is the one that an SCF with a closed shell reached, and there are no satellites, widths or intensities. Few atoms lie beside a dilute defect, so a shift doesn't show that its peak could be seen. A small v is a vacancy.", "lab_check": "This method missed its lab check, whose mark was a mean miss of 25%. On 36 shifts of a host's atom with one or two known bonds changed, r²SCAN's mean miss was 0.63 eV, or 56% of the measured shifts' mean size (59% in HSE06 and 52% in PBEsol). Of the 34 that were measured at 0.3 eV or more, it gave 33 the right sign and 1 almost no shift, but it gave the smaller shift of Si–H in silicon the wrong sign. All are lines of O, C, Si, Ge or As, so no metal's line was checked, and none was measured at a lone defect in a bulk crystal. They are of the same bond at a surface, at an interface or in a film, where its strain, screening and charge differ. Our shift was too large in 13 of the 14 where our defect was charged (mostly O–H), and too small in 15 of the 22 where it was neutral. On 6 shifts between two forms of a guest, mostly in heavily doped or implanted samples, r²SCAN's mean miss was 2.55 eV (89%), with every sign right. Most of that miss is from two shifts in SiO₂ between forms of opposite charge, which it made about 2.5 times too large.", "known_error": "In our tests in r²SCAN, a cell about twice as large moved 35 shifts at 16 charged defects by a mean 0.02 eV (1.5% of their mean size) and at most 0.08, and 12 shifts at 6 neutral ones by a mean 0.04 eV (6%) and at most 0.15, at a deep defect in silicon. A cutoff of 600 eV with harder PAW files for the light elements moved 20 shifts by a mean 0.01 eV (0.7%). Like atoms' core levels in the perfect cells differ by up to 0.04 eV, and mostly by under 0.01, so a shift of under 0.1 eV means little. Searching 47 defects again, with three times the random moves, found a state that was over 0.1 eV lower at 5 of their 154 stable charges (3%), all in oxides.", "notes": ["Au's own line isn't given, as this defect is the reference for Au's other forms in this crystal.", "In our tests on a few gas molecules, the frozen core of this PAW file for Si made Si 2p shifts about 10% larger than all-electron ΔSCF's in PySCF with bonds to F or Cl, and about 20% with bonds to O."], "lines": [{"line": "N 1s", "atom": "N3", "which": "the N whose bonds the defect changes most, or one of several such, which is on or near a site of its own, 2.1 Å from the nearest part of the defect", "neighbours_in_r²SCAN": "2 Si at 1.67 to 1.71 Å and 1 Au at 2.05 Å", "Bader_charge_in_r²SCAN_e": -2.03, "against": "the line of N on the same kind of site in the perfect crystal", "shift_eV": {"r²SCAN": -2.77, "HSE06": -2.74, "PBEsol": -2.6}, "shift_from_the_mean_line_of_all_its_sites_eV": {"r²SCAN": -2.67, "HSE06": -2.64, "PBEsol": -2.51}, "agreement_between_methods": "The three methods agree on the sign. They span 0.17 eV, or 6% of their mean size.", "parts_in_r²SCAN_eV": {"initial_state": -2.32, "screening": -0.45}, "alignment_and_images_included_in_r²SCAN_eV": -1.19, "reference_sites_in_r²SCAN": [{"is_this_atom's": true, "share": 0.75, "neighbours": "3 Si at 1.73 to 1.74 Å", "Bader_charge_e": -2.31, "shift_from_the_mean_eV": 0.1}, {"share": 0.25, "neighbours": "3 Si at 1.73 Å", "Bader_charge_e": -2.31, "shift_from_the_mean_eV": -0.3}]}, {"line": "N 1s", "atom": "N5", "which": "of the N at and around the defect, the one with the largest initial-state shift, which is on or near a site of its own, 2.5 Å from the nearest part of the defect", "neighbours_in_r²SCAN": "2 Si at 1.62 Å and 1 Au at 2.46 Å", "Bader_charge_in_r²SCAN_e": -2.18, "against": "the line of N on the same kind of site in the perfect crystal", "shift_eV": {"r²SCAN": -3.7, "HSE06": -3.74, "PBEsol": -3.53}, "shift_from_the_mean_line_of_all_its_sites_eV": {"r²SCAN": -4.0, "HSE06": -4.04, "PBEsol": -3.81}, "agreement_between_methods": "The three methods agree on the sign. They span 0.21 eV, or 6% of their mean size.", "parts_in_r²SCAN_eV": {"initial_state": -3.43, "screening": -0.27}, "alignment_and_images_included_in_r²SCAN_eV": -1.18, "reference_sites_in_r²SCAN": [{"share": 0.75, "neighbours": "3 Si at 1.73 to 1.74 Å", "Bader_charge_e": -2.31, "shift_from_the_mean_eV": 0.1}, {"is_this_atom's": true, "share": 0.25, "neighbours": "3 Si at 1.73 Å", "Bader_charge_e": -2.31, "shift_from_the_mean_eV": -0.3}]}, {"line": "Si 2p", "atom": "Si16", "which": "of the Si at and around the defect, the one with the largest initial-state shift, which is on or near a site of its own, 3.5 Å from the nearest part of the defect", "neighbours_in_r²SCAN": "4 N at 1.62 to 1.77 Å", "Bader_charge_in_r²SCAN_e": 3.07, "against": "the line of Si in the perfect crystal", "shift_eV": {"r²SCAN": -2.16, "HSE06": -2.17, "PBEsol": -2.09}, "agreement_between_methods": "The three methods agree on the sign. They span 0.08 eV, or 4% of their mean size.", "parts_in_r²SCAN_eV": {"initial_state": -2.11, "screening": -0.05}, "alignment_and_images_included_in_r²SCAN_eV": -1.13, "reference_sites_in_r²SCAN": [{"neighbours": "4 N at 1.73 to 1.74 Å", "Bader_charge_e": 3.08}]}], "structure_in_r²SCAN": {"shape": "One Au lies 0.65 Å from a 4-fold site of Si, with 4 N at 2.01 to 2.46 Å and 1 Si at 2.51 Å.", "largest_force_eV_per_Å": 0.03, "triplet_above_the_closed_shell_at_this_structure_and_k_point_eV": 4.03, "nearest_and_most_shifted_atoms": {"columns": "atom, x, y and z (Å from the defect's middle), Bader charge (e), and initial-state shift (eV; N 1s and Si 2p) from its own site in the perfect crystal, or for one of the defect's own atoms from its reference", "rows": ["Au1 0.000 0.000 0.000 +0.20 –", "N2 1.954 -0.116 0.448 -2.04 -2.53", "N3 -1.417 0.310 -1.455 -2.03 -2.32", "N4 -0.977 -0.019 2.053 -2.16 -3.13", "N5 0.223 2.413 0.418 -2.18 -3.43", "Si6 -0.051 0.521 -2.454 +3.04 -1.67", "Si7 2.435 -0.613 -1.060 +3.08 -1.75", "Si8 -2.387 -1.001 -1.092 +3.07 -1.78", "N9 1.591 -0.171 -2.549 -2.31 -1.50", "N10 -2.309 -1.952 0.392 -2.31 -1.34", "Si11 -2.275 -0.999 1.884 +3.08 -1.93", "Si12 2.491 -0.634 1.901 +3.09 -1.91", "Si13 -0.036 0.489 3.286 +3.08 -1.97", "N14 0.181 2.252 -2.546 -2.31 -1.40", "Si15 1.764 2.919 0.403 +3.08 -2.06", "Si16 -1.165 3.255 0.398 +3.07 -2.11"]}, "primitive_cell_Å": ["0.0000 0.0000 -2.9061", "3.8027 -6.5865 0.0000", "-7.6055 0.0000 0.0000"], "supercell_matrix": [[0, 2, 1], [0, 1, -1], [-4, -1, 0]], "nearest_image_Å": 13.2}, "run_times": ["r²SCAN relaxation in VASP, with core levels and a triplet's single point (168 atoms): 1,561 s on 16 vCPUs (Intel Xeon).", "r²SCAN relaxation of the perfect cell in VASP, with core levels and Bader charges (168 atoms): 447 s on 16 vCPUs (AMD EPYC).", "r²SCAN single point in VASP, and its Bader charges in critic2, 2 runs (168 atoms): 265 to 281 s each on 16 vCPUs (AMD EPYC).", "r²SCAN single points without a core hole and with each, in VASP, from a semilocal warm-up, 3 runs (168 atoms): 382 to 913 s each on 16 vCPUs (AMD EPYC).", "HSE06 single point without a core hole, in VASP, from a semilocal warm-up, 2 runs (168 atoms): 684 to 1,150 s each on 16 vCPUs (AMD EPYC, Intel Xeon).", "HSE06 single point with a core hole, in VASP, from a semilocal warm-up, 6 runs (168 atoms): 758 to 1,318 s each on 16 vCPUs (AMD EPYC, Intel Xeon).", "PBEsol single points without a core hole and with each, in VASP, from a semilocal warm-up, 3 runs (168 atoms): 148 to 476 s each on 16 vCPUs (AMD EPYC, Intel Xeon).", "PBEsol single point without a core hole, in VASP, from a semilocal warm-up (168 atoms): 168 s on 16 vCPUs (AMD EPYC)."]}